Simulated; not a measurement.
{"guest": "Pt", "face": "Mo(100)", "about": "Pt in place of Mo, from the face inwards. That bears on whether it gathers at the face of a growing film of Mo, or is buried in it.", "method": "Plane-wave PAW DFT in VASP 6.6.1, with its usual datasets at 450 eV. rev-vdW-DF2 made the structures, from the proposals of the learned potential PET-MAD. RPBE, BEEF-vdW and r²SCAN+rVV10 are single points on those, with all lengths scaled to each one's own lattice. The face is an ideal one, in a small cell with no other defect, and energies are electronic unless they say otherwise. The slab is Mo56, 9.3 Å thick with its lowest 16 atoms held, in a cell of 0.79 nm² by 22.9 Å. Its k-mesh is 3×3 for structures and 4×4 shifted for energies, which are extrapolated from a Gaussian smearing of 0.2 eV, and have a dipole correction. The slab's runs have no spin, and each state was tested for a magnet from one start in rev-vdW-DF2. Against rev-vdW-DF2's, lengths are +0.9% in RPBE, +0.6% in BEEF-vdW, +0.0% in r²SCAN+rVV10. The guest is counted from solid Pt, and the atom that it replaces from solid Mo.", "search": "One Mo atom was replaced in each of 4 of its planes. At each site, PET-MAD relaxed 32 starts up to 1.5 Å off the site, and DFT the lowest one or two that stayed within 2.4 Å of it and left the other atoms on theirs. Any structure in which whole planes of the film had slid was set aside, even if lower, since these values are for the unfaulted film. The guest may be lower between the atoms, on top of the face, or where a neighbour has filled the site, none of which is sought here, and nor is any barrier.", "known_errors": ["Our check against measurements, mostly quoted ones, had only lone atoms in pure metals, with no halogen and only two on a lattice site. It added the interstitials' zero-point energies. For the deepest H's energy against the enthalpy of solution in the bulk, in 14 cases (H), rev-vdW-DF2 was off by a mean 0.11 eV (24% of their mean size), and by 21% in the changes between them, which met our mark. The first figure is 42% in RPBE, 52% in BEEF-vdW and 23% in r²SCAN+rVV10. For the face's state against the deepest, beside the enthalpy of segregation, in 15 cases (C, S, Si and H), rev-vdW-DF2 was off by a mean 0.29 eV (23% of their mean size), and by 56% in the changes between them, which missed our mark. The first figure is 25% in RPBE, 25% in BEEF-vdW and 30% in r²SCAN+rVV10. Those on a lattice site were off by 0.70 eV (50%) and 0.75 eV (79%), against measurements that we had marked beforehand as weak.", "In random samples, the differences between a case's states and tops moved by a mean 0.01 eV (1% of their mean size) and at most 0.10 eV, in 174 cases, with two more k-points each way in rev-vdW-DF2. Lone atoms' formation energies then moved by a mean 0.01 eV (1% of their mean size) and at most 0.14 eV, in 171 cases. The Bader charges' grid wasn't tested.", "Our DFT code, a second code with its own datasets, differed on the energies between states and tops by a mean 0.02 eV (1% of their mean size) and at most 0.14 eV, in 122 cases, and in r²SCAN+rVV10 by a mean 0.02 eV (1% of their mean size) and at most 0.15 eV, in 122 cases. It didn't repeat the formation energies.", "On lattice sites, a larger slab moved those differences in rev-vdW-DF2 by a mean 0.11 eV (13% of their mean size) and at most 0.53 eV, in 18 cases, and the formation energies by a mean 0.09 eV (5% of their mean size) and at most 0.59 eV, in 20 cases.", "Between the atoms, a larger slab moved those differences in rev-vdW-DF2 by a mean 0.08 eV (4% of their mean size) and at most 0.37 eV, in 9 cases, and the formation energies by a mean 0.05 eV (4% of their mean size) and at most 0.20 eV, in 9 cases.", "With three times the starts, on the same potential, 1 of 119 states and 1 of 15 tops were new or over 0.05 eV lower."], "sites": [{"site_under_the_outermost_atoms_Å": 0.0, "the_guest_lies": "in the site", "formation_energy_eV": {"rev-vdW-DF2": -1.62, "RPBE": -1.64, "BEEF-vdW": -1.62, "r²SCAN+rVV10": -1.59, "range": "0.05 eV, 3% of their mean size", "signs": "agree"}, "energy_over_that_at_4.6_Å_eV": {"rev-vdW-DF2": -1.77, "RPBE": -1.83, "BEEF-vdW": -1.86, "r²SCAN+rVV10": -1.76, "range": "0.10 eV, 6% of their mean size", "signs": "agree"}, "in_rev-vdW-DF2": {"move_off_the_site_Å": 0.22, "height_over_the_clean_face's_outermost_atoms_Å": -0.03, "nearest_neighbours_Å": {"Mo": [2.68, 2.68, 2.68, 2.68, 2.98, 3.07, 3.07, 3.07, 3.07]}, "bader_charge_e": -1.02, "largest_move_of_a_film_atom_Å": 0.28, "it_and_its_neighbours_Å": "Pt 0.00 0.00 -0.03; Mo 2.28 0.00 -1.44; Mo 0.00 -2.28 -1.44; Mo 0.00 2.28 -1.44; Mo -2.28 0.00 -1.44; Mo 0.00 0.00 -3.01; Mo 2.17 -2.17 -0.05; Mo 2.17 2.17 -0.05; Mo -2.17 -2.17 -0.05; Mo -2.17 2.17 -0.05"}}, {"site_under_the_outermost_atoms_Å": 1.4, "the_guest_lies": "in the site", "formation_energy_eV": {"rev-vdW-DF2": 0.06, "RPBE": 0.05, "BEEF-vdW": 0.09, "r²SCAN+rVV10": 0.1, "range": "0.05 eV, of values near zero", "signs": "agree"}, "energy_over_that_at_4.6_Å_eV": {"rev-vdW-DF2": -0.09, "RPBE": -0.14, "BEEF-vdW": -0.14, "r²SCAN+rVV10": -0.07, "range": "0.07 eV, 64% of their mean size", "signs": "agree"}, "in_rev-vdW-DF2": {"move_off_the_site_Å": 0.34, "height_over_the_clean_face's_outermost_atoms_Å": -1.11, "nearest_neighbours_Å": {"Mo": [2.74, 2.75, 2.78, 2.78, 2.89, 2.89, 2.98, 2.98, 3.0, 3.07, 3.07, 3.21]}, "bader_charge_e": -1.12, "largest_move_of_a_film_atom_Å": 0.43, "it_and_its_neighbours_Å": "Pt 0.00 0.00 -1.11; Mo 2.49 -0.16 0.02; Mo 0.17 -2.50 0.02; Mo -2.52 -0.07 0.06; Mo 0.08 2.52 0.06; Mo -2.14 -0.07 -3.05; Mo 0.07 2.14 -3.05; Mo 0.07 -2.26 -3.06; Mo 2.26 -0.07 -3.06; Mo -2.11 2.11 -1.44; Mo -2.08 -2.24 -1.41; Mo 2.24 2.08 -1.41; Mo 2.26 -2.26 -1.41"}}, {"site_under_the_outermost_atoms_Å": 3.0, "the_guest_lies": "in the site", "formation_energy_eV": {"rev-vdW-DF2": 0.4, "RPBE": 0.4, "BEEF-vdW": 0.45, "r²SCAN+rVV10": 0.45, "range": "0.05 eV, 12% of their mean size", "signs": "agree"}, "energy_over_that_at_4.6_Å_eV": {"rev-vdW-DF2": 0.25, "RPBE": 0.21, "BEEF-vdW": 0.22, "r²SCAN+rVV10": 0.29, "range": "0.08 eV, 33% of their mean size", "signs": "agree"}, "in_rev-vdW-DF2": {"move_off_the_site_Å": 0.01, "height_over_the_clean_face's_outermost_atoms_Å": -3.03, "nearest_neighbours_Å": {"Mo": [2.76, 2.77, 2.77, 2.78, 2.78, 2.81, 2.82, 2.82, 2.92, 3.09, 3.09, 3.11, 3.13, 3.13]}, "bader_charge_e": -1.17, "largest_move_of_a_film_atom_Å": 0.22, "it_and_its_neighbours_Å": "Pt 0.00 0.00 -3.03; Mo 2.26 0.00 -4.61; Mo -0.02 2.27 -4.61; Mo -0.02 -2.27 -4.61; Mo -2.28 0.00 -4.62; Mo -2.26 0.00 -1.40; Mo 2.26 0.00 -1.36; Mo -0.01 2.28 -1.37; Mo -0.01 -2.28 -1.37; Mo 0.01 0.00 -0.11; Mo 2.18 2.20 -3.05; Mo 2.18 -2.20 -3.05; Mo -0.02 0.00 -6.14; Mo -2.22 2.21 -3.04; Mo -2.22 -2.21 -3.04"}}, {"site_under_the_outermost_atoms_Å": 4.6, "the_guest_lies": "in the site", "formation_energy_eV": {"rev-vdW-DF2": 0.15, "RPBE": 0.19, "BEEF-vdW": 0.23, "r²SCAN+rVV10": 0.16, "range": "0.08 eV, 44% of their mean size", "signs": "agree"}, "in_rev-vdW-DF2": {"move_off_the_site_Å": 0.02, "height_over_the_clean_face's_outermost_atoms_Å": -4.62, "nearest_neighbours_Å": {"Mo": [2.77, 2.78, 2.78, 2.78, 2.79, 2.79, 2.8, 2.8, 3.1, 3.1, 3.1, 3.1, 3.1, 3.12]}, "bader_charge_e": -1.22, "largest_move_of_a_film_atom_Å": 0.08, "it_and_its_neighbours_Å": "Pt 0.00 0.00 -4.62; Mo 2.26 0.00 -6.22; Mo 0.00 2.27 -6.22; Mo 0.00 -2.27 -6.22; Mo -2.27 0.00 -6.22; Mo 2.27 0.00 -3.00; Mo -2.27 0.00 -2.98; Mo -0.01 -2.28 -2.99; Mo -0.01 2.28 -2.99; Mo 2.19 2.19 -4.60; Mo 2.19 -2.19 -4.60; Mo 0.02 0.00 -1.52; Mo -2.20 2.19 -4.60; Mo -2.20 -2.19 -4.60; Mo 0.00 0.00 -7.73"}}], "run_times": ["rev-vdW-DF2 single points on a crystal at several volumes in VASP, 2 runs (1 atoms): 353 s each on 16 vCPUs (AMD EPYC, Intel Xeon).", "RPBE single points on a crystal at several volumes in VASP, 2 runs (1 atoms): 21 to 25 s each on 16 vCPUs (AMD EPYC).", "BEEF-vdW single points on a crystal at several volumes in VASP, 2 runs (1 atoms): 420 to 467 s each on 16 vCPUs (AMD EPYC).", "r²SCAN+rVV10 single points on a crystal at several volumes in VASP, 2 runs (1 atoms): 94 to 132 s each on 16 vCPUs (AMD EPYC).", "a search with the learned potential PET-MAD, 5 runs (56 atoms): 55 to 81 s each on 16 vCPUs (AMD EPYC, Intel Xeon).", "rev-vdW-DF2 relaxation of a slab in VASP, with the learned potential PET-MAD choosing the steps, 8 runs (56 atoms): 1,247 to 3,651 s each on 16 vCPUs (AMD EPYC, Intel Xeon).", "rev-vdW-DF2 single point on a slab in VASP, with Bader's charges by critic2, 5 runs (56 atoms): 925 to 1,481 s each on 16 vCPUs (AMD EPYC).", "RPBE, BEEF-vdW and r²SCAN+rVV10 single points on a slab in VASP, 5 runs (56 atoms): 2,462 to 5,327 s each on 16 vCPUs (AMD EPYC, Intel Xeon).", "rev-vdW-DF2 test for spin in VASP, 5 runs (56 atoms): 3,003 to 19,948 s each on 16 vCPUs (AMD EPYC, Intel Xeon)."]}